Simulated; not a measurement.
{"formula": "FePO4", "space_group": "Cmcm", "property": "infrared spectrum", "method": {"name": "PBEsol+U (U = 3.5 eV on Fe), from the harmonic vibrations at Γ and the Born charges", "program": "dft", "known_error": "In our tests of r²SCAN on 200 measured infrared and Raman lines of 41 crystals, half of the frequencies were within 1.6% and nine in ten within 7%, soft ones worst, but no intensity was compared with a measurement; none of those tests was in PBEsol+U."}, "notes": ["By symmetry, the optical modes are 5Ag + 4B1g + 2B2g + 4B3g, seen in Raman spectra alone; 5B1u + 6B2u + 4B3u, seen in infrared spectra alone; and 3Au, seen in neither.", "The lines are at their harmonic, transverse frequencies. Stability away from Γ wasn't calculated. Only some are described one by one, mostly the strongest. Intensities are areas, averaged over directions and for a mole of the formula as it's written. A relative one has the largest as 100, and is null where symmetry forbids the line. Brackets give the direction of the field that is absorbed. Only the main shares of the kinetic energy are given. A line with no motion named may still stretch bonds.", "The remaining notes are on the crystal's structure and ground state.", "In our tests on oxides, the gap in r²SCAN with a U missed measured ones by 0.5 eV on average, and was about as often too wide as too narrow.", "r²SCAN+U can choose the wrong magnetic order, or give one to a crystal that really has none."], "caution": "The crystal's structure or ground state is in some doubt; see the notes after the results.", "structure": {"cell": {"a": 5.233, "b": 7.805, "c": 6.363}, "sites": [["Fe", "4a", 0, 0, 0], ["P", "4c", 0, 0.3491, 0.25], ["O", "8f", 0, 0.2423, 0.0511], ["O", "8g", 0.2432, 0.4659, 0.25]], "relaxed_in": "r²SCAN+U (U = 2.5 eV on Fe)", "starting_structure": "a calculated one from the Materials Project"}, "values": {"infrared_active_lines": 15, "strongest_line_cm-1": 870, "its_intensity_km_per_mol": 1636, "total_intensity_km_per_mol": 6858, "highest_polar_longitudinal_frequency_cm-1": 1138, "lines": [{"frequency_cm-1": 122, "symmetry": "Au", "relative_intensity": null, "raman_active": false, "kinetic_energy": "Fe 100%"}, {"frequency_cm-1": 250, "symmetry": "B3u (∥ a)", "relative_intensity": 27, "raman_active": false, "kinetic_energy": "O 63%, Fe 36%", "motion": "stretches Fe–O"}, {"frequency_cm-1": 272, "symmetry": "B2u (∥ b)", "relative_intensity": 17, "raman_active": false, "kinetic_energy": "Fe 84%, O 16%"}, {"frequency_cm-1": 373, "symmetry": "B1u (∥ c)", "relative_intensity": 28, "raman_active": false, "kinetic_energy": "O 70%, Fe 30%", "motion": "turns PO₄ groups"}, {"frequency_cm-1": 458, "symmetry": "B2u (∥ b)", "relative_intensity": 39, "raman_active": false, "kinetic_energy": "O 84%, Fe 15%", "motion": "bends PO₄ groups"}, {"frequency_cm-1": 870, "symmetry": "B3u (∥ a)", "relative_intensity": 100, "raman_active": false, "kinetic_energy": "O 57%, P 42%", "motion": "stretches P–O antisymmetrically"}, {"frequency_cm-1": 902, "symmetry": "B2u (∥ b)", "relative_intensity": 30, "raman_active": false, "kinetic_energy": "O 81%, P 18%", "motion": "stretches P–O"}, {"frequency_cm-1": 1014, "symmetry": "B2u (∥ b)", "relative_intensity": 79, "raman_active": false, "kinetic_energy": "O 79%, P 20%", "motion": "stretches P–O"}, {"frequency_cm-1": 1038, "symmetry": "B1u (∥ c)", "relative_intensity": 57, "raman_active": false, "kinetic_energy": "O 61%, P 39%", "motion": "stretches P–O antisymmetrically"}, {"frequency_cm-1": 1100, "symmetry": "B3g", "relative_intensity": null, "raman_active": true, "kinetic_energy": "O 59%, P 41%", "motion": "stretches P–O antisymmetrically"}], "all_absorbing_lines_cm-1": [155, 174, 180, 250, 272, 369, 373, 458, 499, 513, 614, 870, 902, 1014, 1038], "their_relative_intensities": [15, 9, 1, 27, 17, 6, 28, 39, 3, 1, 8, 100, 30, 79, 57]}, "ground_state": {"method": "r²SCAN+U", "program": "dft", "energy_above_hull_meV_per_atom": 0, "magnetic_order": "antiferromagnetic"}, "notes_on_the_results": {"notes": ["Perturbation theory here doesn't take r²SCAN+U with spin, so the crystal was relaxed again in PBEsol+U, with a U of 3.5 eV on Fe. These results are for that crystal, and the structure that is given is the one from which it began. The new cell is 0.4% larger, and its gap on the k-mesh is 1.81 eV.", "The Born charges, as means over directions and each element's atoms, are 3.87 for Fe, 4.52 for P and −2.10 for O.", "The remaining notes are on the crystal's structure and ground state.", "In rougher runs, whose k-points may differ, another magnetic order has nearly the lowest one's energy, and a gap in r²SCAN+U that is about 0.3 eV narrower."]}, "run_times": {"this_property": ["PBEsol+U single point, 2 runs (12 atoms, spin-polarised): 16 s (72 k-points) and 53 s (320 k-points) on 4 vCPUs (Intel Xeon).", "PBEsol+U relaxation (12 atoms, 72 k-points, spin-polarised, 6 steps): 42 s on 4 vCPUs (Intel Xeon).", "PBEsol+U single point with band energies, 2 runs (12 atoms, 320 k-points, spin-polarised): 10 s (bands at 13 k-points) and 14 s (bands at 112 k-points) on 16 vCPUs (AMD EPYC).", "PBEsol+U DFPT Γ-point phonons, permittivity and Born charges with their ground state (12 atoms, 128 k-points, 512-point k-mesh for the field's response in a reduced basis, spin-polarised): 10 min on 16 vCPUs (Intel Xeon).", "Together these used 3.0 vCPU-hours."]}}